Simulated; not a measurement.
{"material": "Sn(100) on PdSi(111) (MnP structure)", "family": "metal films on silicides and a germanide", "design": {"metal": "Sn(100)", "substrate": "PdSi(111)"}, "interface": "Sn(100) on PdSi(111) (MnP structure)", "metal_structure": "β-tin", "model": "A clean film on a clean face, at 0 K. It is strained to a common cell with at least six of its atoms to a layer, and never to a smaller one or a multiple of that, even where the two lattices match, so it usually meets the face at many different sites. The work of adhesion is the work to part them, or twice the metal's surface energy if that is less. The contact angle follows from it by the Young–Dupré equation.", "method": "r²SCAN+rVV10 with PAW at 450 eV, in the DFT code. The learned potential PET-MAD searched for the face's reconstruction and the film's placing, and DFT relaxed the lowest that it found, with the ceramic's lower half held and the film's outer layers rigid. There is no dipole correction. Each material's crystal and surface energy, and an insulator's band edges, were calculated once beforehand, and aren't among this design's timed runs.", "check_against_measurements": {"summary": "No measurement of wetting was found for these crystals, so the values are unchecked. On insulating oxides and halides, the same method's changes were 0.73 J/m² off, against 0.84 for predicting none.", "properties": {}}, "caution": "Some of these results are doubtful; see the notes after them.", "work_of_adhesion_J_per_m2": 1.19, "work_to_part_J_per_m2": 1.53, "work_to_part_before_sides_relax_J_per_m2": 1.84, "work_to_part_by_PET_MAD_J_per_m2": 1.18, "given_back_as_sides_relax_J_per_m2": {"film": 0.19, "ceramic": 0.12}, "contact_angle_degrees": 0, "metal_surface_energy_J_per_m2": 0.59, "ceramic_surface_energy_mean_of_both_faces_J_per_m2": 1.53, "first_layer_above_highest_ceramic_atom_angstrom": 1.79, "first_layer_to_nearest_ceramic_atom": {"Sn–Pd": {"least_angstrom": 2.67, "mean_angstrom": 2.88, "film_atoms": 14, "film_atoms_near_the_least": 13, "near_means_within_angstrom": 0.35}, "Sn–Si": {"least_angstrom": 2.7, "mean_angstrom": 3.07, "film_atoms": 14, "film_atoms_near_the_least": 8, "near_means_within_angstrom": 0.35}}, "in_the_top_angstrom_of_a_cell_of_the_bare_face": "3 Pd and 3 Si", "area_angstrom2": 133.3, "film_principal_strains": [0.0622, -0.0315], "angle_as_laid_between_film_shortest_in_plane_bond_and_face_shortest_repeat_degrees": 62.3, "k_mesh": [4, 2, 1], "crystals": ["PdSi is indexed in Pnma, with a = 5.577 Å, b = 3.423 Å, c = 6.132 Å, as DFT relaxed it. It started from the Crystallography Open Database's entry 1527349, which PET-MAD relaxed first."], "structure_relaxed_by_PET_MAD": {"cell_angstrom": [[-1.79, 6.791, 0.0], [-17.84, -6.791, 0.0], [0.0, 0.0, 31.395]], "elements": ["Pd", "Pd", "Pd", "Si", "Si", "Si", "Pd", "Pd", "Pd", "Si", "Si", "Si", "Si", "Si", "Si", "Pd", "Pd", "Pd", "Si", "Si", "Si", "Pd", "Pd", "Pd", "Pd", "Pd", "Pd", "Si", "Si", "Si", "Pd", "Pd", "Pd", "Si", "Si", "Si", "Si", "Si", "Si", "Pd", "Pd", "Pd", "Si", "Si", "Si", "Pd", "Pd", "Pd", "Pd", "Pd", "Pd", "Si", "Si", "Si", "Pd", "Pd", "Pd", "Si", "Si", "Si", "Si", "Si", "Si", "Pd", "Pd", "Pd", "Si", "Si", "Si", "Pd", "Pd", "Pd", "Pd", "Pd", "Pd", "Si", "Si", "Si", "Pd", "Pd", "Pd", "Si", "Si", "Si", "Si", "Si", "Si", "Pd", "Pd", "Pd", "Si", "Si", "Si", "Pd", "Pd", "Pd", "Sn", "Sn", "Sn", "Sn", "Sn", "Sn", "Sn", "Sn", "Sn", "Sn", "Sn", "Sn", "Sn", "Sn", "Sn", "Sn", "Sn", "Sn", "Sn", "Sn", "Sn", "Sn", "Sn", "Sn", "Sn", "Sn", "Sn", "Sn", "Sn", "Sn", "Sn", "Sn", "Sn", "Sn", "Sn", "Sn", "Sn", "Sn", "Sn", "Sn", "Sn", "Sn", "Sn", "Sn", "Sn", "Sn", "Sn", "Sn", "Sn", "Sn", "Sn", "Sn", "Sn", "Sn", "Sn", "Sn"], "positions_angstrom": [[-9.966, 3.592, 5.5], [-3.423, 3.592, 5.5], [-14.719, -3.199, 5.5], [-10.469, -3.795, 5.893], [-5.716, 2.995, 5.893], [-17.012, -3.795, 5.893], [-12.191, -2.023, 6.27], [-5.648, -2.023, 6.27], [-18.734, -2.023, 6.27], [-8.056, -0.947, 6.107], [-3.303, 5.844, 6.107], [-14.599, -0.947, 6.107], [-10.438, -0.324, 6.26], [-3.894, -0.324, 6.26], [-16.981, -0.324, 6.26], [-12.944, 0.726, 6.483], [-6.4, 0.726, 6.483], [-17.697, -6.065, 6.483], [-8.193, 2.385, 6.56], [-1.65, 2.385, 6.56], [-12.946, -4.406, 6.56], [-10.559, 1.803, 7.497], [-4.016, 1.803, 7.497], [-15.312, -4.987, 7.497], [-9.751, -2.258, 7.792], [-4.998, 4.532, 7.792], [-16.294, -2.258, 7.792], [-12.126, -2.695, 8.524], [-7.373, 4.095, 8.524], [-18.67, -2.695, 8.524], [-7.349, -0.966, 8.733], [-2.596, 5.825, 8.733], [-13.892, -0.966, 8.733], [-9.749, -0.075, 8.867], [-3.205, -0.075, 8.867], [-16.292, -0.075, 8.867], [-12.322, 0.869, 8.886], [-5.778, 0.869, 8.886], [-17.075, -5.921, 8.886], [-8.184, 1.796, 9.082], [-1.641, 1.796, 9.082], [-14.728, 1.796, 9.082], [-9.938, 3.502, 9.277], [-3.394, 3.502, 9.277], [-14.691, -3.289, 9.277], [-10.555, -3.769, 10.056], [-5.802, 3.022, 10.056], [-17.098, -3.769, 10.056], [-11.482, -1.028, 10.339], [-4.927, -1.04, 10.346], [-18.03, -1.037, 10.361], [-7.362, -1.501, 11.124], [-2.609, 5.268, 11.142], [-13.916, -1.482, 11.128], [-9.098, 0.242, 11.312], [-2.546, 0.215, 11.347], [-15.651, 0.244, 11.362], [-11.533, 1.133, 11.51], [-4.987, 1.11, 11.525], [-16.281, -5.663, 11.52], [-7.525, 2.081, 11.56], [-0.978, 2.066, 11.56], [-14.078, 2.107, 11.556], [-9.968, 2.979, 11.692], [-3.418, 2.945, 11.706], [-14.719, -3.819, 11.7], [-9.911, -2.069, 11.896], [-5.149, 4.691, 11.935], [-16.451, -2.085, 11.902], [-12.324, -2.484, 12.646], [-7.579, 4.256, 12.645], [-18.871, -2.546, 12.692], [-6.733, 0.186, 12.968], [-0.143, 0.18, 12.982], [-13.26, 0.214, 12.99], [-9.156, -0.266, 13.737], [-2.543, -0.394, 13.798], [-15.588, -0.392, 13.8], [-10.866, 1.447, 13.977], [-4.286, 1.293, 13.967], [-15.507, -5.486, 13.984], [-13.36, 2.357, 14.177], [-6.864, 2.303, 14.263], [-18.083, -4.521, 14.263], [-9.217, 3.182, 14.253], [-2.594, 2.961, 14.24], [-13.896, -3.729, 14.192], [-9.932, -2.628, 14.221], [-5.202, 4.06, 14.283], [-16.368, -2.736, 14.205], [-11.614, -0.829, 14.593], [-5.159, -0.957, 14.594], [-18.12, -0.964, 14.481], [-7.572, -1.35, 15.198], [-2.637, 5.242, 15.103], [-13.879, -1.513, 15.171], [-6.01, 4.37, 16.955], [-7.158, -3.036, 17.268], [-9.87, -1.33, 16.915], [-13.838, 0.38, 17.156], [-16.775, 1.2, 16.792], [-17.928, -4.542, 17.025], [-3.144, 3.334, 17.077], [-4.61, 0.691, 16.819], [-7.574, 1.045, 16.715], [-10.97, 1.497, 16.76], [-12.229, -3.317, 16.777], [-15.434, -2.581, 17.098], [-18.362, -1.46, 17.121], [-21.427, -0.19, 17.224], [-2.325, -0.317, 20.102], [-5.287, 0.64, 19.968], [-8.31, 1.485, 19.949], [-11.365, 2.488, 20.024], [-12.64, -3.289, 19.969], [-15.736, -2.149, 20.071], [-18.896, -1.166, 20.081], [-5.543, 3.736, 20.057], [-6.737, -2.088, 20.077], [-9.838, -1.207, 20.01], [-12.899, -0.21, 19.998], [-16.08, 0.902, 19.989], [-17.26, -4.851, 20.036], [-20.267, -3.937, 20.066], [-6.248, 4.006, 22.962], [-7.518, -1.814, 22.962], [-10.578, -0.844, 22.962], [-13.638, 0.126, 22.962], [-16.698, 1.096, 22.962], [-17.968, -4.725, 22.962], [-3.188, 3.036, 22.962], [-4.588, 0.368, 22.962], [-7.648, 1.338, 22.962], [-10.708, 2.309, 22.962], [-11.978, -3.512, 22.962], [-15.038, -2.542, 22.962], [-18.098, -1.572, 22.962], [-21.158, -0.602, 22.962], [-2.293, -0.359, 25.895], [-5.353, 0.611, 25.895], [-8.413, 1.581, 25.895], [-11.473, 2.551, 25.895], [-12.743, -3.27, 25.895], [-15.803, -2.299, 25.895], [-18.863, -1.329, 25.895], [-5.483, 3.764, 25.895], [-6.753, -2.057, 25.895], [-9.813, -1.087, 25.895], [-12.873, -0.117, 25.895], [-15.933, 0.854, 25.895], [-17.203, -4.967, 25.895], [-20.263, -3.997, 25.895]]}, "structure_relaxed_by_DFT": {"cell_angstrom": [[-1.79, 6.791, 0.0], [-17.84, -6.791, 0.0], [0.0, 0.0, 31.395]], "elements": ["Pd", "Pd", "Pd", "Si", "Si", "Si", "Pd", "Pd", "Pd", "Si", "Si", "Si", "Si", "Si", "Si", "Pd", "Pd", "Pd", "Si", "Si", "Si", "Pd", "Pd", "Pd", "Pd", "Pd", "Pd", "Si", "Si", "Si", "Pd", "Pd", "Pd", "Si", "Si", "Si", "Si", "Si", "Si", "Pd", "Pd", "Pd", "Si", "Si", "Si", "Pd", "Pd", "Pd", "Pd", "Pd", "Pd", "Si", "Si", "Si", "Pd", "Pd", "Pd", "Si", "Si", "Si", "Si", "Si", "Si", "Pd", "Pd", "Pd", "Si", "Si", "Si", "Pd", "Pd", "Pd", "Pd", "Pd", "Pd", "Si", "Si", "Si", "Pd", "Pd", "Pd", "Si", "Si", "Si", "Si", "Si", "Si", "Pd", "Pd", "Pd", "Si", "Si", "Si", "Pd", "Pd", "Pd", "Sn", "Sn", "Sn", "Sn", "Sn", "Sn", "Sn", "Sn", "Sn", "Sn", "Sn", "Sn", "Sn", "Sn", "Sn", "Sn", "Sn", "Sn", "Sn", "Sn", "Sn", "Sn", "Sn", "Sn", "Sn", "Sn", "Sn", "Sn", "Sn", "Sn", "Sn", "Sn", "Sn", "Sn", "Sn", "Sn", "Sn", "Sn", "Sn", "Sn", "Sn", "Sn", "Sn", "Sn", "Sn", "Sn", "Sn", "Sn", "Sn", "Sn", "Sn", "Sn", "Sn", "Sn", "Sn", "Sn"], "positions_angstrom": [[-9.966, 3.592, 5.5], [-3.423, 3.592, 5.5], [-14.719, -3.199, 5.5], [-10.469, -3.795, 5.893], [-5.716, 2.995, 5.893], [-17.012, -3.795, 5.893], [-12.191, -2.023, 6.27], [-5.648, -2.023, 6.27], [-18.734, -2.023, 6.27], [-8.056, -0.947, 6.107], [-3.303, 5.844, 6.107], [-14.599, -0.947, 6.107], [-10.438, -0.324, 6.26], [-3.894, -0.324, 6.26], [-16.981, -0.324, 6.26], [-12.944, 0.726, 6.483], [-6.4, 0.726, 6.483], [-17.697, -6.065, 6.483], [-8.193, 2.385, 6.56], [-1.65, 2.385, 6.56], [-12.946, -4.406, 6.56], [-10.559, 1.803, 7.497], [-4.016, 1.803, 7.497], [-15.312, -4.987, 7.497], [-9.751, -2.258, 7.792], [-4.998, 4.532, 7.792], [-16.294, -2.258, 7.792], [-12.126, -2.695, 8.524], [-7.373, 4.095, 8.524], [-18.67, -2.695, 8.524], [-7.349, -0.966, 8.733], [-2.596, 5.825, 8.733], [-13.892, -0.966, 8.733], [-9.749, -0.075, 8.867], [-3.205, -0.075, 8.867], [-16.292, -0.075, 8.867], [-12.322, 0.869, 8.886], [-5.778, 0.869, 8.886], [-17.075, -5.921, 8.886], [-8.184, 1.796, 9.082], [-1.641, 1.796, 9.082], [-14.728, 1.796, 9.082], [-9.938, 3.502, 9.277], [-3.394, 3.502, 9.277], [-14.691, -3.289, 9.277], [-10.555, -3.769, 10.056], [-5.802, 3.022, 10.056], [-17.098, -3.769, 10.056], [-11.495, -1.022, 10.328], [-4.932, -1.037, 10.342], [-18.042, -1.033, 10.338], [-7.347, -1.485, 11.126], [-2.603, 5.282, 11.142], [-13.9, -1.453, 11.13], [-9.1, 0.235, 11.291], [-2.558, 0.199, 11.334], [-15.664, 0.238, 11.341], [-11.532, 1.136, 11.508], [-4.994, 1.11, 11.522], [-16.285, -5.663, 11.511], [-7.548, 2.107, 11.535], [-1.0, 2.075, 11.534], [-14.104, 2.123, 11.526], [-9.971, 2.992, 11.679], [-3.421, 2.955, 11.689], [-14.723, -3.801, 11.674], [-9.936, -2.072, 11.867], [-5.177, 4.683, 11.918], [-16.479, -2.088, 11.872], [-12.338, -2.468, 12.656], [-7.607, 4.264, 12.672], [-18.89, -2.543, 12.694], [-6.766, 0.206, 12.955], [-0.177, 0.193, 12.967], [-13.288, 0.239, 12.978], [-9.182, -0.216, 13.716], [-2.563, -0.34, 13.808], [-15.616, -0.36, 13.785], [-10.92, 1.475, 13.961], [-4.366, 1.327, 13.95], [-15.554, -5.47, 13.954], [-13.384, 2.391, 14.151], [-6.865, 2.32, 14.253], [-18.113, -4.502, 14.234], [-9.286, 3.201, 14.224], [-2.662, 2.97, 14.209], [-13.978, -3.682, 14.149], [-9.966, -2.584, 14.194], [-5.234, 4.114, 14.267], [-16.39, -2.716, 14.182], [-11.66, -0.807, 14.588], [-5.21, -0.921, 14.595], [-18.15, -0.948, 14.434], [-7.632, -1.332, 15.164], [-2.663, 5.248, 15.094], [-13.933, -1.461, 15.163], [-6.059, 4.3, 16.928], [-7.203, -3.0, 17.21], [-9.887, -1.314, 16.896], [-13.848, 0.373, 17.175], [-16.812, 1.226, 16.756], [-17.994, -4.553, 17.012], [-3.164, 3.288, 17.025], [-4.617, 0.645, 16.838], [-7.624, 1.051, 16.719], [-10.957, 1.498, 16.737], [-12.284, -3.356, 16.702], [-15.442, -2.609, 17.06], [-18.335, -1.471, 17.075], [-21.414, -0.198, 17.223], [-2.476, -0.286, 20.032], [-5.461, 0.589, 19.83], [-8.404, 1.412, 19.828], [-11.438, 2.396, 19.863], [-12.633, -3.348, 19.801], [-15.8, -2.095, 19.974], [-19.06, -1.128, 19.963], [-5.395, 3.699, 19.927], [-6.605, -2.253, 19.991], [-9.697, -1.3, 19.926], [-12.805, -0.298, 19.894], [-16.029, 0.917, 19.831], [-17.156, -4.838, 19.918], [-20.171, -3.957, 19.953], [-6.241, 3.988, 22.821], [-7.511, -1.832, 22.821], [-10.571, -0.862, 22.821], [-13.631, 0.108, 22.821], [-16.691, 1.078, 22.821], [-17.961, -4.742, 22.821], [-3.181, 3.018, 22.821], [-4.581, 0.351, 22.821], [-7.641, 1.321, 22.821], [-10.701, 2.291, 22.821], [-11.971, -3.53, 22.821], [-15.031, -2.56, 22.821], [-18.091, -1.59, 22.821], [-21.151, -0.62, 22.821], [-2.286, -0.377, 25.754], [-5.346, 0.593, 25.754], [-8.406, 1.563, 25.754], [-11.466, 2.533, 25.754], [-12.736, -3.287, 25.754], [-15.796, -2.317, 25.754], [-18.856, -1.347, 25.754], [-5.476, 3.746, 25.754], [-6.746, -2.075, 25.754], [-9.806, -1.104, 25.754], [-12.866, -0.134, 25.754], [-15.926, 0.836, 25.754], [-17.196, -4.985, 25.754], [-20.256, -4.015, 25.754]]}, "work_of_adhesion_is_capped": "The calculated work to part is larger than the metal's own work of cohesion, so the work of adhesion is the latter. The work to part is the interface's, and a margin of under about 0.1 J/m² doesn't settle which would break first.", "notes_on_the_results": {"warnings": ["The first layer's atoms have moved sideways against one another by 0.5 Å in rms, so that layer has turned or rearranged under the rest of the film, and the results are for that structure. In PET-MAD this placing takes 1.18 J/m² to part, against a median of 1.16 for all 16.", "The ceramic's top, from which the height is taken, is at its highest Pd, and 0.27 Å above the bare face's. Of the atoms in its outer 1 Å, 4 of 9 Pd have risen by 0.14 to 0.27 Å, 1 of 9 Si has risen by 0.12 Å and 1 of 9 Si has sunk by 0.14 Å. The rest have kept their heights within 0.1 Å."]}, "run_times": ["search of a film's placings with PET-MAD (152 atoms): 131 s on 16 vCPUs (AMD EPYC).", "r²SCAN+rVV10 relaxation of a slab, 5 runs (56 to 152 atoms): 206 to 1,175 s each on 16 vCPUs (AMD EPYC, Intel Xeon)."]}